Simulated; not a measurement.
{"material": "Pd(111) on LiNbO₃(11−20) (lithium niobate structure)", "family": "metal films on oxides and halides", "design": {"metal": "Pd(111)", "substrate": "LiNbO3(11-20)"}, "interface": "Pd(111) on LiNbO₃(11−20) (lithium niobate structure)", "metal_structure": "fcc", "model": "A clean film on a clean face, at 0 K. It is strained to a common cell with at least six of its atoms to a layer, and never to a smaller one or a multiple of that, even where the two lattices match, so it usually meets the face at many different sites. The work of adhesion is the work to part them, or twice the metal's surface energy if that is less. The contact angle follows from it by the Young–Dupré equation.", "method": "r²SCAN+rVV10 with PAW at 450 eV, in the DFT code. The learned potential PET-MAD searched for the face's reconstruction and the film's placing, and DFT relaxed the lowest that it found, with the ceramic's lower half held and the film's outer layers rigid. There is no dipole correction. Each material's crystal and surface energy, and an insulator's band edges, were calculated once beforehand, and aren't among this design's timed runs.", "check_against_measurements": {"summary": "The work of adhesion was compared with published wetting, mostly read at second hand (Harding 1970, Ogino 1973, Li 1992, Gladkikh 2015, and others). Nearly all is of liquid drops, whose works were divided by 0.78, the median ratio of the liquids' measured tensions to the calculated surface energies. On 46 pairs, changes were 0.73 J/m² off, against 0.84 for predicting none, but changes of substrate alone were no better than predicting none, and Fe, Co and Ni on silica came out about 1 J/m² too low. So the least change is supported only for a change of metal. A single contact angle, fitted to all pairs, does better, at 0.60. Pairs that reacted in the laboratory were left out, though some are allowed here, such as Ti on MgO. The angle was not scored, and the height and the barrier are unchecked. Three pairs that were found later, on Y₂O₃ and BaTiO₃, were missed by 0.4 to 0.6 J/m², and leave those figures nearly as they are. Only 16 of the listed crystals were compared, so the rest are unchecked, as are films of Sb, Bi and compounds.", "properties": {"work of adhesion": {"bar": "missed, with an error in a change of 0.73 J/m² where at most 0.45 was allowed, and 73% of signs right where 80% were needed", "least_change_taken_as_resolved": "0.8 J/m²"}}, "failed": {"a work of adhesion's change between two substrates": "an error in a change of 0.68 J/m², against a bar of 0.45 and 0.60 for predicting no change"}}, "warnings": ["There is no Hubbard U, and no spin unless the metal is a magnet, so electrons that pass to the oxide's cations are poorly described."], "work_of_adhesion_J_per_m2": 1.07, "work_to_part_J_per_m2": 1.07, "work_to_part_before_sides_relax_J_per_m2": 1.43, "work_to_part_by_PET_MAD_J_per_m2": 0.73, "given_back_as_sides_relax_J_per_m2": {"film": 0.04, "ceramic": 0.32}, "contact_angle_degrees": 116, "metal_surface_energy_J_per_m2": 1.89, "ceramic_surface_energy_mean_of_both_faces_J_per_m2": 1.41, "first_layer_above_highest_ceramic_atom_angstrom": 1.8, "first_layer_to_nearest_ceramic_atom": {"Pd–O": {"least_angstrom": 2.05, "mean_angstrom": 2.54, "film_atoms": 18, "film_atoms_near_the_least": 9, "near_means_within_angstrom": 0.35}, "Pd–Li": {"least_angstrom": 2.77, "mean_angstrom": 3.28, "film_atoms": 18, "film_atoms_near_the_least": 5, "near_means_within_angstrom": 0.35}, "Pd–Nb": {"least_angstrom": 2.61, "mean_angstrom": 3.36, "film_atoms": 18, "film_atoms_near_the_least": 3, "near_means_within_angstrom": 0.35}}, "in_the_top_angstrom_of_a_cell_of_the_bare_face": "3 O, 2 Li and 2 Nb", "area_angstrom2": 122.6, "film_principal_strains": [0.0494, -0.0099], "angle_as_laid_between_film_shortest_in_plane_bond_and_face_shortest_repeat_degrees": 0.0, "k_mesh": [5, 1, 1], "electron_barrier_with_HSE06_edges_eV": 1.37, "ceramic_HSE06_gap_on_its_mesh_eV": 5.07, "barrier_range_over_the_middle_atoms_eV": 0.87, "barrier_definition": "The bulk's HSE06 conduction edge, lined up on the electrostatic potential at the slab's middle atoms, less the slab's r²SCAN+rVV10 Fermi level. The range is the span of those atoms' line-ups. That span is between single sites of a thin, relaxed slab, and isn't the mean's error. In 173 test designs the innermost atoms alone moved the mean by at most about 0.25 eV.", "bulk_HSE06_and_r2SCAN_edges_seconds_on_16_CPUs": 8, "crystals": ["LiNbO₃ is indexed in R3c, with a = 5.114 Å, c = 13.845 Å, as DFT relaxed it. It started from the Crystallography Open Database's entry 2101175, which PET-MAD relaxed first."], "structure_relaxed_by_PET_MAD": {"cell_angstrom": [[0.515, 5.455, 0.0], [-22.485, 0.0, 0.0], [0.0, 0.0, 29.12]], "elements": ["O", "O", "O", "O", "O", "O", "O", "O", "O", "Li", "Li", "Li", "Li", "Li", "Li", "Nb", "Nb", "Nb", "Nb", "Nb", "Nb", "O", "O", "O", "O", "O", "O", "O", "O", "O", "O", "O", "O", "O", "O", "O", "O", "O", "O", "Li", "Li", "Li", "Li", "Li", "Li", "Nb", "Nb", "Nb", "Nb", "Nb", "Nb", "O", "O", "O", "O", "O", "O", "O", "O", "O", "O", "O", "O", "O", "O", "O", "O", "O", "O", "Li", "Li", "Li", "Li", "Li", "Li", "Nb", "Nb", "Nb", "Nb", "Nb", "Nb", "O", "O", "O", "O", "O", "O", "O", "O", "O", "O", "O", "O", "O", "O", "O", "O", "O", "O", "Li", "Li", "Li", "Li", "Li", "Li", "Nb", "Nb", "Nb", "Nb", "Nb", "Nb", "O", "O", "O", "O", "O", "O", "O", "O", "O", "Pd", "Pd", "Pd", "Pd", "Pd", "Pd", "Pd", "Pd", "Pd", "Pd", "Pd", "Pd", "Pd", "Pd", "Pd", "Pd", "Pd", "Pd", "Pd", "Pd", "Pd", "Pd", "Pd", "Pd", "Pd", "Pd", "Pd", "Pd", "Pd", "Pd", "Pd", "Pd", "Pd", "Pd", "Pd", "Pd", "Pd", "Pd", "Pd", "Pd", "Pd", "Pd", "Pd", "Pd", "Pd", "Pd", "Pd", "Pd", "Pd", "Pd", "Pd", "Pd", "Pd", "Pd", "Pd", "Pd", "Pd", "Pd", "Pd", "Pd", "Pd", "Pd", "Pd", "Pd", "Pd", "Pd", "Pd", "Pd", "Pd", "Pd", "Pd", "Pd"], "positions_angstrom": [[-4.633, 1.416, 5.5], [-12.128, 1.416, 5.5], [-19.623, 1.416, 5.5], [-1.121, 5.094, 5.59], [-8.616, 5.094, 5.59], [-16.111, 5.094, 5.59], [-6.816, 3.083, 5.725], [-14.311, 3.083, 5.725], [-21.806, 3.083, 5.725], [-7.357, 0.466, 6.167], [-14.852, 0.466, 6.167], [-22.347, 0.466, 6.167], [-3.502, 0.106, 6.216], [-10.997, 0.106, 6.216], [-18.492, 0.106, 6.216], [-1.088, 3.549, 6.498], [-8.583, 3.549, 6.498], [-16.078, 3.549, 6.498], [-5.017, 2.871, 6.416], [-12.512, 2.871, 6.416], [-20.007, 2.871, 6.416], [-3.074, 3.46, 6.51], [-10.569, 3.46, 6.51], [-18.064, 3.46, 6.51], [-5.31, 4.953, 7.259], [-12.805, 4.953, 7.259], [-20.3, 4.953, 7.259], [-0.881, 1.581, 7.388], [-8.376, 1.581, 7.388], [-15.871, 1.581, 7.388], [-0.586, 4.25, 8.132], [-8.082, 4.25, 8.132], [-15.576, 4.25, 8.132], [-5.418, 2.232, 8.112], [-12.914, 2.232, 8.112], [-20.408, 2.232, 8.112], [-3.365, 0.577, 8.302], [-10.86, 0.577, 8.302], [-18.355, 0.577, 8.302], [-3.597, 2.664, 9.195], [-11.092, 2.664, 9.195], [-18.587, 2.664, 9.195], [-7.146, 2.773, 9.07], [-14.641, 2.773, 9.07], [-22.136, 2.773, 9.07], [-5.379, 0.254, 8.887], [-12.874, 0.254, 8.887], [-20.369, 0.254, 8.887], [-1.577, 0.672, 8.903], [-9.072, 0.672, 8.903], [-16.567, 0.672, 8.903], [-7.087, 0.601, 9.646], [-14.582, 0.601, 9.646], [-22.077, 0.601, 9.646], [-1.732, 2.273, 9.888], [-9.227, 2.273, 9.888], [-16.722, 2.273, 9.888], [-4.318, 4.294, 9.973], [-11.813, 4.294, 9.973], [-19.308, 4.294, 9.973], [-4.612, 1.557, 10.593], [-12.099, 1.564, 10.596], [-19.59, 1.564, 10.591], [-1.513, 4.998, 10.65], [-9.003, 5.012, 10.656], [-16.488, 5.012, 10.649], [-6.829, 3.342, 10.956], [-14.306, 3.355, 10.936], [-21.81, 3.337, 10.931], [-7.316, 0.084, 11.46], [-14.87, 0.083, 11.465], [-22.35, 0.063, 11.452], [-3.37, 5.399, 11.411], [-10.827, 5.428, 11.424], [-18.324, 5.418, 11.412], [-1.314, 3.383, 11.58], [-8.804, 3.394, 11.577], [-16.292, 3.403, 11.597], [-5.095, 2.986, 11.675], [-12.575, 3.021, 11.637], [-20.08, 3.013, 11.638], [-3.095, 3.274, 12.214], [-10.593, 3.322, 12.214], [-18.079, 3.324, 12.21], [-5.156, 4.963, 12.466], [-12.676, 5.015, 12.472], [-20.168, 5.006, 12.445], [-0.829, 1.486, 12.438], [-8.314, 1.508, 12.476], [-15.793, 1.543, 12.447], [-0.632, 4.252, 13.169], [-8.194, 4.246, 13.206], [-15.601, 4.316, 13.181], [-5.556, 2.203, 13.303], [-12.997, 2.296, 13.311], [-20.511, 2.264, 13.298], [-3.332, 0.672, 13.743], [-10.824, 0.726, 13.714], [-18.318, 0.705, 13.694], [-3.252, 2.716, 14.127], [-10.729, 2.874, 14.175], [-18.318, 2.771, 14.128], [-7.102, 3.11, 14.314], [-14.672, 3.006, 14.303], [-22.152, 3.018, 14.303], [-5.25, 0.175, 14.18], [-12.751, 0.303, 14.115], [-20.239, 0.249, 14.118], [-1.419, 0.658, 13.99], [-8.914, 0.665, 14.008], [-16.416, 0.72, 14.005], [-7.096, 0.209, 14.793], [-14.537, 0.561, 14.816], [-22.056, 0.376, 14.789], [-1.485, 2.29, 14.914], [-8.969, 2.244, 15.039], [-16.55, 2.36, 14.901], [-4.242, 4.053, 14.926], [-11.772, 4.232, 15.042], [-19.247, 4.153, 14.937], [-28.577, 7.828, 17.005], [-23.694, 7.485, 16.954], [-26.021, 9.04, 16.96], [-28.891, 5.13, 16.94], [-18.765, 7.03, 16.894], [-21.08, 8.634, 17.029], [-23.914, 4.763, 16.895], [-26.277, 6.299, 16.903], [-13.745, 6.675, 16.935], [-16.132, 8.19, 16.94], [-18.978, 4.316, 16.978], [-21.335, 5.908, 16.945], [-8.791, 6.605, 16.936], [-11.22, 7.951, 16.908], [-14.086, 3.971, 17.015], [-16.399, 5.481, 16.886], [-8.926, 3.863, 16.876], [-11.337, 5.229, 16.927], [-27.894, 6.308, 19.188], [-22.964, 5.983, 19.166], [-25.3, 7.54, 19.154], [-27.661, 9.059, 19.182], [-18.003, 5.616, 19.155], [-20.342, 7.15, 19.177], [-22.707, 8.715, 19.194], [-25.548, 4.809, 19.171], [-13.018, 5.264, 19.193], [-15.39, 6.78, 19.176], [-17.733, 8.334, 19.17], [-20.6, 4.44, 19.199], [-8.077, 5.07, 19.134], [-10.444, 6.5, 19.117], [-12.795, 7.986, 19.163], [-15.678, 4.064, 19.171], [-7.774, 7.792, 19.196], [-10.651, 3.762, 19.164], [-27.182, 4.787, 21.373], [-22.214, 4.484, 21.373], [-24.569, 5.999, 21.373], [-26.924, 7.514, 21.373], [-17.246, 4.181, 21.373], [-19.601, 5.696, 21.373], [-21.956, 7.211, 21.373], [-24.311, 8.726, 21.373], [-12.278, 3.878, 21.373], [-14.633, 5.393, 21.373], [-16.988, 6.908, 21.373], [-19.343, 8.423, 21.373], [-7.31, 3.575, 21.373], [-9.665, 5.09, 21.373], [-12.02, 6.605, 21.373], [-14.375, 8.12, 21.373], [-7.052, 6.302, 21.373], [-9.407, 7.817, 21.373], [-28.58, 7.615, 23.62], [-23.612, 7.312, 23.62], [-25.968, 8.828, 23.62], [-28.838, 4.888, 23.62], [-18.644, 7.009, 23.62], [-20.999, 8.524, 23.62], [-23.87, 4.585, 23.62], [-26.225, 6.1, 23.62], [-13.676, 6.706, 23.62], [-16.031, 8.221, 23.62], [-18.902, 4.282, 23.62], [-21.257, 5.797, 23.62], [-8.708, 6.403, 23.62], [-11.063, 7.918, 23.62], [-13.934, 3.979, 23.62], [-16.289, 5.494, 23.62], [-8.966, 3.676, 23.62], [-11.321, 5.191, 23.62]]}, "structure_relaxed_by_DFT": {"cell_angstrom": [[0.515, 5.455, 0.0], [-22.485, 0.0, 0.0], [0.0, 0.0, 29.12]], "elements": ["O", "O", "O", "O", "O", "O", "O", "O", "O", "Li", "Li", "Li", "Li", "Li", "Li", "Nb", "Nb", "Nb", "Nb", "Nb", "Nb", "O", "O", "O", "O", "O", "O", "O", "O", "O", "O", "O", "O", "O", "O", "O", "O", "O", "O", "Li", "Li", "Li", "Li", "Li", "Li", "Nb", "Nb", "Nb", "Nb", "Nb", "Nb", "O", "O", "O", "O", "O", "O", "O", "O", "O", "O", "O", "O", "O", "O", "O", "O", "O", "O", "Li", "Li", "Li", "Li", "Li", "Li", "Nb", "Nb", "Nb", "Nb", "Nb", "Nb", "O", "O", "O", "O", "O", "O", "O", "O", "O", "O", "O", "O", "O", "O", "O", "O", "O", "O", "Li", "Li", "Li", "Li", "Li", "Li", "Nb", "Nb", "Nb", "Nb", "Nb", "Nb", "O", "O", "O", "O", "O", "O", "O", "O", "O", "Pd", "Pd", "Pd", "Pd", "Pd", "Pd", "Pd", "Pd", "Pd", "Pd", "Pd", "Pd", "Pd", "Pd", "Pd", "Pd", "Pd", "Pd", "Pd", "Pd", "Pd", "Pd", "Pd", "Pd", "Pd", "Pd", "Pd", "Pd", "Pd", "Pd", "Pd", "Pd", "Pd", "Pd", "Pd", "Pd", "Pd", "Pd", "Pd", "Pd", "Pd", "Pd", "Pd", "Pd", "Pd", "Pd", "Pd", "Pd", "Pd", "Pd", "Pd", "Pd", "Pd", "Pd", "Pd", "Pd", "Pd", "Pd", "Pd", "Pd", "Pd", "Pd", "Pd", "Pd", "Pd", "Pd", "Pd", "Pd", "Pd", "Pd", "Pd", "Pd"], "positions_angstrom": [[-4.633, 1.416, 5.5], [-12.128, 1.416, 5.5], [-19.623, 1.416, 5.5], [-1.121, 5.094, 5.59], [-8.616, 5.094, 5.59], [-16.111, 5.094, 5.59], [-6.816, 3.083, 5.725], [-14.311, 3.083, 5.725], [-21.806, 3.083, 5.725], [-7.357, 0.466, 6.167], [-14.852, 0.466, 6.167], [-22.347, 0.466, 6.167], [-3.502, 0.106, 6.216], [-10.997, 0.106, 6.216], [-18.492, 0.106, 6.216], [-1.088, 3.549, 6.498], [-8.583, 3.549, 6.498], [-16.078, 3.549, 6.498], [-5.017, 2.871, 6.416], [-12.512, 2.871, 6.416], [-20.007, 2.871, 6.416], [-3.074, 3.46, 6.51], [-10.569, 3.46, 6.51], [-18.064, 3.46, 6.51], [-5.31, 4.953, 7.259], [-12.805, 4.953, 7.259], [-20.3, 4.953, 7.259], [-0.881, 1.581, 7.388], [-8.376, 1.581, 7.388], [-15.871, 1.581, 7.388], [-0.586, 4.25, 8.132], [-8.082, 4.25, 8.132], [-15.576, 4.25, 8.132], [-5.418, 2.232, 8.112], [-12.914, 2.232, 8.112], [-20.408, 2.232, 8.112], [-3.365, 0.577, 8.302], [-10.86, 0.577, 8.302], [-18.355, 0.577, 8.302], [-3.597, 2.664, 9.195], [-11.092, 2.664, 9.195], [-18.587, 2.664, 9.195], [-7.146, 2.773, 9.07], [-14.641, 2.773, 9.07], [-22.136, 2.773, 9.07], [-5.379, 0.254, 8.887], [-12.874, 0.254, 8.887], [-20.369, 0.254, 8.887], [-1.577, 0.672, 8.903], [-9.072, 0.672, 8.903], [-16.567, 0.672, 8.903], [-7.087, 0.601, 9.646], [-14.582, 0.601, 9.646], [-22.077, 0.601, 9.646], [-1.732, 2.273, 9.888], [-9.227, 2.273, 9.888], [-16.722, 2.273, 9.888], [-4.318, 4.294, 9.973], [-11.813, 4.294, 9.973], [-19.308, 4.294, 9.973], [-4.612, 1.563, 10.562], [-12.082, 1.566, 10.565], [-19.589, 1.569, 10.56], [-1.487, 4.996, 10.635], [-8.981, 5.021, 10.63], [-16.434, 5.005, 10.622], [-6.836, 3.332, 10.906], [-14.315, 3.301, 10.91], [-21.824, 3.323, 10.893], [-7.36, 0.11, 11.477], [-15.023, 0.146, 11.511], [-22.427, 0.071, 11.44], [-3.334, 5.456, 11.476], [-10.777, 5.474, 11.455], [-18.217, 5.48, 11.436], [-1.323, 3.367, 11.598], [-8.808, 3.396, 11.587], [-16.298, 3.357, 11.644], [-5.113, 3.015, 11.629], [-12.588, 3.044, 11.582], [-20.09, 3.043, 11.582], [-3.11, 3.296, 12.187], [-10.592, 3.37, 12.194], [-18.107, 3.384, 12.18], [-5.211, 4.968, 12.428], [-12.747, 5.02, 12.411], [-20.249, 5.031, 12.37], [-0.856, 1.501, 12.419], [-8.342, 1.547, 12.454], [-15.84, 1.623, 12.518], [-0.601, 4.241, 13.159], [-8.134, 4.273, 13.164], [-15.583, 4.374, 13.151], [-5.537, 2.212, 13.256], [-12.915, 2.325, 13.278], [-20.483, 2.308, 13.256], [-3.374, 0.604, 13.563], [-10.864, 0.643, 13.598], [-18.369, 0.681, 13.536], [-3.41, 2.672, 14.058], [-10.894, 2.888, 14.123], [-18.438, 2.796, 14.056], [-7.159, 3.006, 14.279], [-14.756, 2.852, 14.169], [-22.198, 2.885, 14.271], [-5.274, 0.198, 14.138], [-12.803, 0.319, 14.031], [-20.286, 0.29, 14.009], [-1.486, 0.648, 13.978], [-8.97, 0.691, 13.99], [-16.538, 0.679, 14.151], [-7.115, 0.412, 14.735], [-14.528, 0.795, 14.73], [-22.064, 0.607, 14.706], [-1.666, 2.295, 14.82], [-9.128, 2.313, 14.936], [-16.702, 2.43, 14.814], [-4.342, 4.049, 14.866], [-11.891, 4.28, 15.041], [-19.353, 4.209, 14.875], [-28.645, 7.882, 16.954], [-23.762, 7.581, 16.866], [-26.085, 9.084, 16.871], [-28.953, 5.172, 16.845], [-18.816, 7.096, 16.824], [-21.14, 8.717, 16.96], [-23.965, 4.854, 16.76], [-26.345, 6.358, 16.776], [-13.812, 6.772, 16.855], [-16.203, 8.285, 16.826], [-19.025, 4.374, 16.894], [-21.394, 5.987, 16.856], [-8.853, 6.66, 16.816], [-11.26, 8.08, 16.866], [-14.152, 4.061, 16.917], [-16.44, 5.564, 16.665], [-8.993, 3.927, 16.788], [-11.367, 5.369, 16.857], [-27.937, 6.345, 19.09], [-22.993, 6.04, 19.064], [-25.349, 7.58, 19.059], [-27.697, 9.108, 19.091], [-18.02, 5.677, 19.043], [-20.38, 7.216, 19.087], [-22.766, 8.771, 19.084], [-25.592, 4.851, 19.055], [-13.055, 5.336, 19.084], [-15.428, 6.85, 19.061], [-17.768, 8.401, 19.074], [-20.628, 4.514, 19.104], [-8.11, 5.126, 19.03], [-10.469, 6.583, 19.031], [-12.842, 8.06, 19.08], [-15.731, 4.137, 19.047], [-7.838, 7.841, 19.087], [-10.69, 3.849, 19.069], [-27.21, 4.835, 21.259], [-22.242, 4.532, 21.259], [-24.597, 6.048, 21.259], [-26.952, 7.563, 21.259], [-17.274, 4.229, 21.259], [-19.629, 5.744, 21.259], [-21.984, 7.26, 21.259], [-24.34, 8.775, 21.259], [-12.306, 3.926, 21.259], [-14.661, 5.442, 21.259], [-17.016, 6.957, 21.259], [-19.371, 8.472, 21.259], [-7.338, 3.623, 21.259], [-9.693, 5.138, 21.259], [-12.048, 6.654, 21.259], [-14.403, 8.169, 21.259], [-7.08, 6.351, 21.259], [-9.435, 7.866, 21.259], [-28.608, 7.664, 23.506], [-23.64, 7.361, 23.506], [-25.996, 8.876, 23.506], [-28.866, 4.936, 23.506], [-18.672, 7.058, 23.506], [-21.028, 8.573, 23.506], [-23.898, 4.633, 23.506], [-26.253, 6.149, 23.506], [-13.704, 6.755, 23.506], [-16.06, 8.27, 23.506], [-18.93, 4.33, 23.506], [-21.285, 5.846, 23.506], [-8.736, 6.452, 23.506], [-11.091, 7.967, 23.506], [-13.962, 4.027, 23.506], [-16.317, 5.542, 23.506], [-8.994, 3.724, 23.506], [-11.349, 5.24, 23.506]]}, "run_times": ["search of a film's placings with PET-MAD (192 atoms): 194 s on 16 vCPUs (AMD EPYC).", "r²SCAN+rVV10 relaxation of a slab, 5 runs (72 to 192 atoms): 34 to 863 s each on 16 vCPUs (AMD EPYC, Intel Xeon).", "r²SCAN+rVV10 levels of a slab (192 atoms): 120 s on 16 vCPUs (AMD EPYC)."]}